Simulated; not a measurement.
{"formula": "ScAuSn", "space_group": "F-43m", "property": "point defect", "of": {"defect": "interstitial Sc"}, "method": {"name": "r²SCAN supercell at one k-point, searched from several starting structures in PBEsol, corrected for its size, and set against HSE06's band edges", "program": "VASP 6.6.1, with our DFT code for the band edges and the permittivity, and pydefect 0.10.1 for the correction", "known_error": "This sort of defect wasn't checked systematically, but donors' levels deeper than 0.1 eV were 0.4 eV from measured ones on average, and anion vacancies' 0.6 eV; formation energies were 0.5 eV off for Schottky and Frenkel pairs, nearly all in halides, and a like calculation of neutral oxygen vacancies was 0.8 eV off."}, "notes": ["Charges from +3 to +1 were calculated, in a supercell of 48 atoms whose images lie 11.2 Å apart. There, at one mean-value k-point, away from Γ, VASP relaxed four defect structures with PBEsol, and then, with r²SCAN, the best at each charge that the defect held. A relaxation stops, often at its first step in the second functional, once it is predicted to gain under 4 meV more in the first or 8 meV in the second, and that gain is counted. One that runs out of steps may have up to 50 meV left. The size correction (after Kumagai and Oba) uses a static permittivity of 19.9.", "Only its likeliest places were calculated, so a lower one may have been missed. Only the nearest neighbours are listed, so longer bonds may be left out.", "The remaining notes are on the crystal's structure and ground state.", "In an intermetallic compound, boride, carbide or silicide of a transition metal, the gap in r²SCAN can be too wide as well as too narrow.", "With spin–orbit coupling a gap in r²SCAN is usually too narrow, so it needn't be nearer the real one than the gap without."], "caution": "Some of these results are doubtful; see the notes after them.", "values": {"host_band_gap_eV": 0.31, "stable_charges": [3, 2, 1, 0], "further_charges_may_be_stable": true, "transition_levels": [{"charges": "+3/+2", "above_valence_band_eV": 0.14, "below_conduction_band_eV": 0.17, "kind": "shallow donor"}, {"charges": "+2/+1", "above_valence_band_eV": 0.23, "below_conduction_band_eV": 0.07, "kind": "shallow donor"}, {"charges": "+1/0", "above_valence_band_eV": 0.29, "below_conduction_band_eV": 0.02, "kind": "shallow donor"}], "formation_energy_with_fermi_level_at_valence_band_top_eV": {"+3": 2.03, "+2": 2.17, "+1": 2.4, "0": 2.69}, "formation_energy_with_fermi_level_in_mid_gap_eV": 2.47, "growth_for_these_energies": {"favours_the_defect": "most", "chemical_potentials_from_elements_at_0_K_eV": {"Sc": -0.7}, "in_equilibrium_with": ["solid ScAu from the Materials Project", "solid Sc₅Sn₃ from the Materials Project"]}, "opposite_growth": {"chemical_potentials_from_elements_at_0_K_eV": {"Sc": -2.29}, "in_equilibrium_with": ["solid AuSn from the Materials Project"], "adds_to_formation_energy_eV": 1.6}}, "structure": {"cell": {"a": 6.464}, "sites": [["Sc", "4a", 0, 0, 0], ["Au", "4c", 0.25, 0.25, 0.25], ["Sn", "4b", 0.5, 0.5, 0.5]], "relaxed_in": "r²SCAN", "starting_structure": "a measured one from the Crystallography Open Database"}, "ground_state": {"method": "r²SCAN", "program": "our DFT code", "energy_above_hull_meV_per_atom": 0, "magnetic_order": "none"}, "notes_on_the_results": {"notes": ["Aligned by the mean electrostatic potential, HSE06's valence-band top lies 0.01 eV below r²SCAN's, and its conduction-band bottom 0.07 eV above r²SCAN's, whose gap is 0.23 eV with the supercell's settings. These values leave out spin–orbit coupling, which narrows the ground state's gap by 0.14 eV. Unless it is said below, a deep level stays put while those edges move, so its depth changes by that edge's shift.", "The level (+3/+2) is shallow: no deeper state of its electron was found by a search that began in PBEsol, and a hydrogen-like model with a calculated band mass of 0.53 free-electron masses binds it by roughly 0.17 eV. The level (+2/+1) is shallow: no deeper state of its electron was found by a search that began in PBEsol, and a hydrogen-like model with a calculated band mass of 0.53 free-electron masses binds it by roughly 0.074 eV. The level (+1/0) is shallow: no supercell had that charge, and a hydrogen-like model with a calculated band mass of 0.53 free-electron masses binds it by roughly 0.018 eV.", "At a charge of +3, it has 4 Sn at 2.87 Å, 4 Sc at 2.97 Å and 6 Au at 3.19 Å.", "From its element at 0 K, whatever else that would form, it costs 0.70 eV less.", "Where Sc has a partly filled d or f shell, its levels are less sure, since r²SCAN misplaces such a shell. No run was made at a charge of 0, so a deeper state there isn't ruled out. No run was made at a negative charge, since the search stops where PBEsol shows no level of the defect's own for more electrons, so such a state isn't ruled out."]}, "run_times": {"this_property": ["Our DFT code, r²SCAN single point (3 atoms, 5×5×5 k-mesh): 7 s on 4 vCPUs (AMD EPYC).", "Our DFT code, HSE06 single point with band energies (3 atoms, 6×6×6 k-mesh, bands at 1 k-point): 11 s on 16 vCPUs (AMD EPYC).", "Our DFT code, r²SCAN single point with band energies (3 atoms, 7×7×7 k-mesh, bands at 4 k-points): 8 s on 4 vCPUs (AMD EPYC).", "Our DFT code, r²SCAN DFPT Γ-point phonons, permittivity and Born charges with their ground state (3 atoms, 7×7×7 k-mesh, further k-points of its own for the field's response): 19 s on 4 vCPUs (AMD EPYC).", "pydefect, finite-size charge corrections, 5 runs: 2 s each on 4 vCPUs (AMD EPYC), summing to 10 s.", "Its runs, timed or not, include those on the perfect crystal, and any on an element, but not those behind its hull of competing phases."]}}